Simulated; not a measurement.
{"formula": "Pd3SnSb2", "space_group": "P2_1/m", "property": "Mössbauer parameters", "of": {"nucleus": "119Sn"}, "method": {"name": "r²SCAN", "program": "dft", "known_error": "In our tests its isomer shifts missed 27 measured ones by 0.12 mm/s on average, and its splittings were typically a quarter off, and too large for tin(II)."}, "notes": ["The parameters are for atoms at rest. Velocities are for the γ ray of 23.87 keV. The splitting has the sign of eQVzz, for the excited level's tabulated quadrupole moment Q of −132 mb (Stone, IAEA, INDC(NDS)-0833, 2021).", "The isomer shift is against CaSnO₃ or SnO₂, from the density at the nucleus by a straight line that is fitted to the measured shifts of 27 sites. How well it ranks similar crystals hasn't been tested.", "Spin–orbit coupling is left out, which can move the gradients at and beside Sn and Sb. In our tests it moved some heavy elements' by next to nothing, and Bi's in Bi₂Se₃ by over half."], "structure": {"cell": {"a": 7.506, "b": 4.148, "c": 7.923, "beta": 98.07}, "sites": [["Pd", "2e", 0.1095, 0.25, 0.0966], ["Pd", "2e", 0.2258, 0.25, 0.4554], ["Pd", "2e", 0.3277, 0.25, 0.8148], ["Sn", "2e", 0.5755, 0.25, 0.3747], ["Sb", "2e", 0.6747, 0.25, 0.9624], ["Sb", "2e", 0.9755, 0.25, 0.6959]], "relaxed_in": "r²SCAN", "starting_structure": "a calculated one from the Alexandria database"}, "values": {"sites": {"Sn": {"isomer_shift_mm_per_s": 2.19, "quadrupole_splitting_mm_per_s": -0.91, "Vzz_1e21_V_per_m2": 10.7, "asymmetry": 0.44, "Vzz_axis": "at 67° to its shortest bond (to Pd)"}}}, "ground_state": {"method": "r²SCAN", "program": "dft", "energy_above_hull_meV_per_atom": 80, "magnetic_order": "none"}, "notes_on_the_results": {"notes": ["By Löwdin's projections, Sn's valence shell holds 1.53 s and 2.48 p electrons, of which the p orbital along the axis of Vzz holds 0.76 electrons, and the two across it 0.86 each on average. These counts move charge from anions to cations, so they compare only between sites with like neighbours, and to about 0.03 electron. In our tests an imbalance of under 0.2 electron followed the gradient poorly. In a few test crystals an s electron was worth about +3.6 mm/s of shift, and a p electron −0.4."]}, "run_times": {"this_property": ["r²SCAN single point with electric field gradients, 2 runs (12 atoms): 23 s (792 k-points) and 26 s (360 k-points) on 16 vCPUs.", "r²SCAN single point (12 atoms, 360 k-points): 20 s on 16 vCPUs (AMD EPYC).", "Together these used 18 vCPU-minutes."]}}